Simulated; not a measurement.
{"formula": "SiC", "crystal": "4H-SiC", "space_group": "P6_3mc", "property": "how much a point defect lowers the lattice thermal conductivity", "of": {"defect": "W between the atoms", "charge": 0, "unpaired_electrons": 0, "masses_amu": {"W": 183.8}, "1e20_per_cm3_as_percent_of_the_atoms": 0.1}, "series": ["Defects between the atoms in 4H-SiC, at a charge of 0, as scatterers of heat", "W between the atoms in 4H-SiC, at each charge, as a scatterer of heat", "W between the atoms in different crystals, at a charge of 0, as a scatterer of heat"], "method": {"programs": "VASP 6.6.1 for the forces, phono3py 4.13 for three-phonon scattering and the Boltzmann equation, FourPhonon 1.3 for four-phonon scattering, and our own scripts for the sum over the three lowest branches, isotope scattering (by Tamura's formula), relaxations, force constants and T-matrix", "steps": ["The defect's spin and starting structure were taken from a separate search of ours in VASP, among several structures. By that search's energies in r²SCAN, set against HSE06's band edges, this is its stable charge for Fermi levels from 2.03 to 3.14 eV above the valence-band top, in a gap of 3.14 eV.", "It was relaxed in r²SCAN in supercells of 72 and 256 sites, and from r²SCAN's structure in HSE06 and in PBEsol in 72, each at that method's own lattice constants. Since one k-point can distort a defect in the small supercell, r²SCAN relaxed it there with 3 symmetric ones, and the force that one alone then leaves was taken out of the other two methods' relaxations. Its distances and stretching constants are given for the large supercell in r²SCAN, and for the small one in the other two.", "In each of those, force constants were calculated for the guest and its first neighbours, and for any far-moved or spin-bearing atoms and their neighbours, by moves of ±0.02 Å, with symmetry used for equivalent atoms. HSE06 and PBEsol take the change from the small supercell to the large one from r²SCAN. Further out, to about 8 Å, the change in the force constants comes from the defect's strain and the pure crystal's third-order constants.", "Each phonon's rate of scattering is the T-matrix's, which holds to all orders for one defect in an endless crystal (after Mingo and others, 2010). It's averaged over the defect's orientations, multiplied by the concentration, and added to the phonon's other rates. A rate that is given for a frequency is a weighted mean over the phonons within about 12% of it, each scaled to it as the fourth power (or within about 20% and as the square, for the pure crystal's). So near a sharp resonance it can be far from the rate at that very frequency. Mass and bonds interfere, so their separate parts don't add up to the whole. A resonance here is a frequency at which one scattering channel's phase shift rises through an odd multiple of π/2, where that channel scatters as strongly as it can. It may be sharp or very broad, and is counted only if the shift goes on by at least 0.1π before it falls back. The shifts are found with the crystal's spectrum smoothed over about 0.2% of its highest frequency, so a resonance that needs a sharper feature of that spectrum, such as a flat band's edge, isn't counted. In 200 tests on coarser grids of frequencies and wavevectors, 96% gave the same result within 3%. In the others the lowest resonance moved by up to 60%, or was found on only one grid.", "The pure crystal was relaxed in each method, at 0 K and with no thermal expansion. HSE06's was relaxed in r²SCAN with the hybrid's change in the forces and stress added, as found in a supercell of 72 atoms.", "Its harmonic force constants come from moving each atom by ±0.02 Å, in r²SCAN in a supercell of 256 atoms. HSE06's and PBEsol's are those, plus the method's own difference from r²SCAN in 72 atoms. Each supercell has one k-point, away from Γ, and a cutoff of 420 eV. The dipoles' long-range part has VASP's Born charges in PBEsol, and the electronic permittivity in r²SCAN from our DFT code. It's multiplied by 1.02 in HSE06 and 0.92 in PBEsol, as fitted to their distant force constants.", "Its third- and fourth-order constants were fitted to the forces in small, randomly shaken supercells, in r²SCAN and in PBEsol. HSE06 has no fit of its own. It takes r²SCAN's, with the third order multiplied by 1.03, the ratio of the two methods' cubic forces in one shaken supercell.", "The conductivity is the lattice's alone, with three-phonon, four-phonon and natural isotope scattering, and is a mean over directions unless one is named. Relaxation times were summed over a mesh of 3,703 wavevectors, except in the three lowest branches, which our own script summed over 6,000 distinct ones that crowd towards Γ. There the three- and four-phonon rates are interpolated, with the three-phonon ones near Γ calculated on meshes two and four times as fine. For longer waves than were calculated, both are taken to fall as the square of the frequency. What the full solution of the Boltzmann equation adds to the relaxation times' result was taken from a mesh of 1,125 wavevectors, and the tunnelling between branches was added."], "known_error": "This method missed our pass mark against measurements at 300 K. For 11 impurities that give few free carriers, r²SCAN's added thermal resistivity is typically off by a factor of 1.6, either way, where the mark was 1.5. The worst three are off by 2.5 to 3, and the conductivity itself typically by 22%. Of 21 pairs of their samples that differ clearly, 15 are in the right order. A twelfth impurity gave no result. No interstitial is in that check. The change in the force constants is cut off beyond the nearest atoms, in every method alike. Against r²SCAN's own forces for a frozen sound wave, on ten dopants, that put the bonds' part of the scattering off by about 10% in the middle of the acoustic band, and by a typical factor of 1.5 (2.7 at worst) at the lowest frequencies tested, either way. Against published calculations of 12 defects, r²SCAN's added resistivity is within 40% for nine. For three shallow dopants it's about two to four times smaller than theirs, which we haven't explained."}, "results": {"r²SCAN": {"mean_conductivity_at_300_K_W_per_m_K": {"pure": 412, "1e17 per cm³": 406, "1e18 per cm³": 364, "1e19 per cm³": 240, "1e20 per cm³": 89.3, "1e21 per cm³": 23.7}, "defects_per_cm3_that_lower_it_by": {"a tenth": 8.2e+17, "half": 1.6e+19}, "with_1e20_defects_per_cm3": {"fall_at_300_K_percent": 78, "added_thermal_resistivity_at_300_K_m_K_per_kW": 8.8, "conductivity_at_300_K_with_part_of_the_scattering_W_per_m_K": {"the change of the bonds alone, as if the guest had no mass": 197}, "other_conductivities_W_per_m_K": {"across c, at 300 K": {"pure": 438, "with_defects": 90.3}, "along c, at 300 K": {"pure": 360, "with_defects": 87.4}, "at 200 K": {"pure": 898, "with_defects": 125}, "at 400 K": {"pure": 260, "with_defects": 73.6}, "at 600 K": {"pure": 150, "with_defects": 56.9}, "with boundaries that limit free paths to 20 nm, at 300 K": {"pure": 32.1, "with_defects": 19.3}, "with boundaries that limit free paths to 100 nm, at 300 K": {"pure": 93.8, "with_defects": 33.1}, "with boundaries that limit free paths to 1000 nm, at 300 K": {"pure": 233, "with_defects": 47.8}}, "below_which_half_of_the_heat_is_carried_by_relaxation_times_at_300_K": {"frequency_THz": {"pure": 5.1}, "free_path_nm": {"pure": 700}}, "mean_scattering_rates_of_phonons_at_300_K_per_ns": {"2 THz": {"by_the_defects": 4.4, "by_their_bonds_alone": 0.2, "in_the_pure_crystal": 1.9}, "3 THz": {"by_the_defects": 39, "by_their_bonds_alone": 1.2, "in_the_pure_crystal": 6.6}, "4 THz": {"by_the_defects": 360, "by_their_bonds_alone": 5.2, "in_the_pure_crystal": 6.6}, "6 THz": {"by_the_defects": 340, "by_their_bonds_alone": 130, "in_the_pure_crystal": 22}, "8 THz": {"by_the_defects": 190, "by_their_bonds_alone": 180, "in_the_pure_crystal": 30}, "12 THz": {"by_the_defects": 210, "by_their_bonds_alone": 210, "in_the_pure_crystal": 100}}}, "lowest_resonance": {"frequency_THz": 4.2}, "the_guest's_neighbours": [{"to": "3 C", "distance_Å": 2.2, "stretching_constant_eV_per_Å2": 15.2}, {"to": "3 Si", "distance_Å": 2.23, "stretching_constant_eV_per_Å2": 18.0}, {"to": "3 C", "distance_Å": 2.33, "stretching_constant_eV_per_Å2": 6.4}, {"to": "3 Si", "distance_Å": 2.45, "stretching_constant_eV_per_Å2": 5.5}], "principal_stiffnesses_against_moving_that_atom_alone_eV_per_Å2": {"W": [26.4, 52.5, 52.5]}}, "HSE06": {"mean_conductivity_at_300_K_W_per_m_K": {"pure": 454, "1e17 per cm³": 446, "1e18 per cm³": 397, "1e19 per cm³": 256, "1e20 per cm³": 93.8, "1e21 per cm³": 24.7}, "defects_per_cm3_that_lower_it_by": {"a tenth": 7.3e+17, "half": 1.4e+19}, "with_1e20_defects_per_cm3": {"fall_at_300_K_percent": 79, "added_thermal_resistivity_at_300_K_m_K_per_kW": 8.5, "conductivity_at_300_K_with_part_of_the_scattering_W_per_m_K": {"the change of the bonds alone, as if the guest had no mass": 222}, "other_conductivities_W_per_m_K": {"across c, at 300 K": {"pure": 482, "with_defects": 94.9}, "along c, at 300 K": {"pure": 396, "with_defects": 91.6}, "at 200 K": {"pure": 973, "with_defects": 130}, "at 400 K": {"pure": 287, "with_defects": 77.7}, "at 600 K": {"pure": 165, "with_defects": 60.3}, "with boundaries that limit free paths to 20 nm, at 300 K": {"pure": 33.0, "with_defects": 20.0}, "with boundaries that limit free paths to 100 nm, at 300 K": {"pure": 98.2, "with_defects": 34.5}, "with boundaries that limit free paths to 1000 nm, at 300 K": {"pure": 251, "with_defects": 49.8}}, "below_which_half_of_the_heat_is_carried_by_relaxation_times_at_300_K": {"frequency_THz": {"pure": 5.1}, "free_path_nm": {"pure": 820}}, "mean_scattering_rates_of_phonons_at_300_K_per_ns": {"2 THz": {"by_the_defects": 4.3, "by_their_bonds_alone": 0.17, "in_the_pure_crystal": 1.8}, "3 THz": {"by_the_defects": 36, "by_their_bonds_alone": 0.98, "in_the_pure_crystal": 6.0}, "4 THz": {"by_the_defects": 300, "by_their_bonds_alone": 4.0, "in_the_pure_crystal": 5.9}, "6 THz": {"by_the_defects": 350, "by_their_bonds_alone": 93, "in_the_pure_crystal": 20}, "8 THz": {"by_the_defects": 190, "by_their_bonds_alone": 170, "in_the_pure_crystal": 30}, "12 THz": {"by_the_defects": 200, "by_their_bonds_alone": 210, "in_the_pure_crystal": 91}}}, "lowest_resonance": {"frequency_THz": 4.4}, "the_guest's_neighbours": [{"to": "3 C", "distance_Å": 2.18, "stretching_constant_eV_per_Å2": 16.4}, {"to": "3 Si", "distance_Å": 2.21, "stretching_constant_eV_per_Å2": 19.1}, {"to": "3 C", "distance_Å": 2.31, "stretching_constant_eV_per_Å2": 7.3}, {"to": "3 Si", "distance_Å": 2.45, "stretching_constant_eV_per_Å2": 5.1}], "principal_stiffnesses_against_moving_that_atom_alone_eV_per_Å2": {"W": [28.3, 53.9, 53.9]}}, "PBEsol": {"mean_conductivity_at_300_K_W_per_m_K": {"pure": 415, "1e17 per cm³": 407, "1e18 per cm³": 362, "1e19 per cm³": 234, "1e20 per cm³": 87.9, "1e21 per cm³": 23.4}, "defects_per_cm3_that_lower_it_by": {"a tenth": 7.2e+17, "half": 1.5e+19}, "with_1e20_defects_per_cm3": {"fall_at_300_K_percent": 79, "added_thermal_resistivity_at_300_K_m_K_per_kW": 9.0, "conductivity_at_300_K_with_part_of_the_scattering_W_per_m_K": {"the change of the bonds alone, as if the guest had no mass": 209}, "other_conductivities_W_per_m_K": {"across c, at 300 K": {"pure": 440, "with_defects": 89.0}, "along c, at 300 K": {"pure": 363, "with_defects": 85.7}, "at 200 K": {"pure": 888, "with_defects": 121}, "at 400 K": {"pure": 262, "with_defects": 72.4}, "at 600 K": {"pure": 151, "with_defects": 55.8}, "with boundaries that limit free paths to 20 nm, at 300 K": {"pure": 31.6, "with_defects": 19.2}, "with boundaries that limit free paths to 100 nm, at 300 K": {"pure": 92.0, "with_defects": 32.9}, "with boundaries that limit free paths to 1000 nm, at 300 K": {"pure": 230, "with_defects": 47.3}}, "below_which_half_of_the_heat_is_carried_by_relaxation_times_at_300_K": {"frequency_THz": {"pure": 4.9}, "free_path_nm": {"pure": 850}}, "mean_scattering_rates_of_phonons_at_300_K_per_ns": {"2 THz": {"by_the_defects": 5.0, "by_their_bonds_alone": 0.16, "in_the_pure_crystal": 2.2}, "3 THz": {"by_the_defects": 43, "by_their_bonds_alone": 0.94, "in_the_pure_crystal": 6.0}, "4 THz": {"by_the_defects": 330, "by_their_bonds_alone": 4.1, "in_the_pure_crystal": 5.8}, "6 THz": {"by_the_defects": 330, "by_their_bonds_alone": 140, "in_the_pure_crystal": 23}, "8 THz": {"by_the_defects": 190, "by_their_bonds_alone": 170, "in_the_pure_crystal": 35}, "12 THz": {"by_the_defects": 210, "by_their_bonds_alone": 210, "in_the_pure_crystal": 100}}}, "lowest_resonance": {"frequency_THz": 4.3}, "the_guest's_neighbours": [{"to": "3 C", "distance_Å": 2.18, "stretching_constant_eV_per_Å2": 15.1}, {"to": "3 Si", "distance_Å": 2.23, "stretching_constant_eV_per_Å2": 18.0}, {"to": "3 C", "distance_Å": 2.31, "stretching_constant_eV_per_Å2": 6.3}, {"to": "3 Si", "distance_Å": 2.46, "stretching_constant_eV_per_Å2": 5.7}], "principal_stiffnesses_against_moving_that_atom_alone_eV_per_Å2": {"W": [26.4, 50.3, 50.3]}}}, "agreement": "At 300 K, 1e20 of these defects per cm³ lower the mean conductivity by 78% in r²SCAN, 79% in HSE06 and 79% in PBEsol. So the methods agree closely on the added resistivity, whose largest value is 1.06 times the smallest. The lowest resonance is at 4.2 THz in r²SCAN, 4.4 THz in HSE06 and 4.3 THz in PBEsol.", "structure": {"host": {"cell_in_Å": {"r²SCAN": {"a": 3.076, "c": 10.071}, "HSE06": {"a": 3.069, "c": 10.048}, "PBEsol": {"a": 3.079, "c": 10.08}}, "sites_in_r²SCAN": [["Si", "2a", 0.0, 0.0, 0.0], ["Si", "2b", 0.3333, 0.6667, 0.25], ["C", "2a", 0.0, 0.0, 0.1874], ["C", "2b", 0.3333, 0.6667, 0.4381]], "starting_structure": "a calculated one from the Alexandria database"}, "the_guest's_place_in_r²SCAN_as_fractions_of_the_cell": [0.667, 0.334, 0.337], "nearby_atoms_in_r²SCAN_in_Å_from_the_guest_with_x_along_a_and_y_in_the_plane_of_a_and_b": [["W", 0.0, 0.0, 0.0], ["C", -1.69, 0.97, 1.03], ["C", 1.68, 0.97, 1.03], ["C", 0.0, -1.95, 1.03], ["Si", -1.77, 1.02, -0.91], ["Si", 0.0, -2.04, -0.9], ["Si", 1.77, 1.02, -0.91], ["C", -1.56, -0.9, -1.47], ["C", 1.56, -0.9, -1.47], ["C", 0.0, 1.8, -1.47], ["Si", 1.56, -0.9, 1.66], ["Si", 0.0, 1.8, 1.66], ["Si", -1.56, -0.9, 1.66]]}, "notes": {"on all the methods": ["These values are for this defect alone, spread at random, with no clusters or precipitates. The higher concentrations may be far more than the crystal can dissolve.", "Spin–orbit coupling is left out.", "In r²SCAN, the added resistivity at 1e20 per cm³ changes by 5.4% without the finest mesh of wavevectors, by relaxation times.", "In the small supercell, one k-point leaves a force of up to 0.32 eV/Å in r²SCAN on the structure that was relaxed with several. So the defect feels its periodic images strongly there, and the other methods' differences from r²SCAN are less sure.", "The pure crystal's own force constants and scattering rates were calculated once beforehand, in 392 core-hours, which the runs below leave out."], "on PBEsol": ["Force constants that should be equal differ from their mean by up to 0.78 eV/Å², or 3.2% of a host atom's stiffness, so they are rough."]}, "run_times": ["r²SCAN relaxation in VASP, 3 runs (73 to 257 atoms): 361 to 2,171 s each on 32 vCPUs (AMD EPYC).", "r²SCAN relaxation in VASP (73 atoms): 55 s on 16 vCPUs (AMD EPYC).", "r²SCAN force constants in VASP (73 atoms): 1,786 s on 16 vCPUs (AMD EPYC).", "the change in the force constants, and the supercell's stability, 4 runs: 1 to 3 s each on 4 vCPUs (AMD EPYC, Intel Xeon).", "r²SCAN force constants in VASP, 5 runs (257 atoms): 1,445 to 3,082 s each on 32 vCPUs (AMD EPYC, Intel Xeon).", "the T-matrix, and the Boltzmann equation in phono3py, 3 runs: 232 to 313 s each on 16 vCPUs (AMD EPYC, Intel Xeon).", "the scattering's phase shifts, for any resonances, 3 runs: 67 to 70 s each on 16 vCPUs (Intel Xeon).", "HSE06 relaxation in VASP (73 atoms): 447 s on 16 vCPUs (AMD EPYC).", "HSE06 force constants in VASP (73 atoms): 2,151 s on 16 vCPUs (AMD EPYC).", "PBEsol relaxation in VASP (73 atoms): 98 s on 16 vCPUs (AMD EPYC).", "PBEsol force constants in VASP (73 atoms): 632 s on 16 vCPUs (AMD EPYC)."]}